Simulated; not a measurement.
{"formula": "FeCoP2", "space_group": "Pmn2_1", "property": "Bader charges", "method": {"name": "r²SCAN, with Bader's analysis of the density", "program": "our DFT code", "known_error": "In our tests on over 100 crystals, our DFT code's and VASP's mean charges of an element differed by 0.01 e in the median, and by about 0.3 e at most, in perchlorates, where our DFT code's match a calculation with all the electrons."}, "notes": ["A Bader charge is not an oxidation state: in a salt it's usually smaller, and in an alloy it also counts how the atoms share the space.", "Our own script averages the atoms' charges, and gives any maximum of the density on a bond between two like atoms of a non-metal or metalloid to those atoms.", "Electrons between the atoms, as in an electride, count as an atom's unless the density has a maximum there.", "The remaining notes are on the crystal's structure and ground state.", "r²SCAN puts the magnetic metals Cr, Fe and Co too low in energy beside many of their compounds, so one that has been made can seem unstable, most of all where that element is among its competing phases."], "structure": {"cell": {"a": 3.211, "b": 4.989, "c": 5.571}, "sites": [["Fe", "2a", 0, 0.2517, 0], ["Co", "2a", 0, 0.7517, 0.0959], ["P", "2a", 0, 0.0599, 0.3746], ["P", "2a", 0, 0.5609, 0.7194]], "relaxed_in": "r²SCAN", "starting_structure": "a calculated one from the Open Quantum Materials Database"}, "values": {"mean_charges_e": {"Fe": 0.36, "Co": 0.21, "P": -0.28}, "mean_basin_volumes_Å3": {"Fe": 9.2, "Co": 9.4, "P": 13.0}}, "ground_state": {"method": "r²SCAN", "program": "our DFT code", "energy_above_hull_meV_per_atom": 1, "magnetic_order": "none"}, "run_times": {"this_property": ["Our DFT code, r²SCAN single point with Bader charges (8 atoms, 924 k-points): 51 s on 4 vCPUs (AMD EPYC)."]}}